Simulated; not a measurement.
{"formula": "Zr5Ru", "space_group": "C2/m", "property": "electric field gradients and quadrupole couplings", "method": {"name": "r²SCAN", "program": "dft", "known_error": "In our tests on 74 crystals, 83 quadrupole couplings of various elements lay typically 10% from the measured ones, and within 25% four times in five, though small ones can be far off."}, "notes": ["The gradients are for atoms at rest. Vzz is the tensor's principal value of largest size. A coupling is the size of eQVzz/h, for the isotope's tabulated quadrupole moment Q (Stone, IAEA, INDC(NDS)-0833, 2021). A site's number counts its element's sites in the structure's order."], "caution": "Some of these results are doubtful; see the notes after them.", "values": {"sites": {"Zr1": {"Vzz_1e21_V_per_m2": 4.26, "asymmetry": 0.43, "isotope": "91Zr", "quadrupole_coupling_size_MHz": 18.1, "highest_NQR_line_MHz": 5.26}, "Zr2": {"Vzz_1e21_V_per_m2": -2.89, "asymmetry": 0.55, "isotope": "91Zr", "quadrupole_coupling_size_MHz": 12.3, "highest_NQR_line_MHz": 3.51}, "Zr3": {"Vzz_1e21_V_per_m2": 5.79, "asymmetry": 0.12, "isotope": "91Zr", "quadrupole_coupling_size_MHz": 24.7, "highest_NQR_line_MHz": 7.38}, "Ru": {"Vzz_1e21_V_per_m2": -6.04, "asymmetry": 0.63, "Vzz_axis": "at 89° to its shortest bond (to Zr)", "isotope": "101Ru", "quadrupole_coupling_size_MHz": 67.2, "highest_NQR_line_MHz": 18.9}}}, "structure": {"cell": {"a": 11.007, "b": 3.319, "c": 7.403, "beta": 109.71}, "sites": [["Zr", "2a", 0, 0, 0], ["Zr", "4i", 0.3304, 0, 0.1873], ["Zr", "4i", 0.3567, 0, 0.6416], ["Ru", "2c", 0, 0, 0.5]], "relaxed_in": "r²SCAN", "starting_structure": "a calculated one from the Alexandria database"}, "ground_state": {"method": "r²SCAN", "program": "dft", "energy_above_hull_meV_per_atom": 46, "magnetic_order": "none"}, "notes_on_the_results": {"notes": ["By Löwdin's projections, Ru's d orbitals hold 7.44 electrons, and dxy + dx²−y² − (dxz + dyz)/2 − dz² is −0.02, with z along the axis of Vzz. These counts move charge from anions to cations, so they compare only between sites with like neighbours, and to about 0.03 electron. A positive imbalance makes Vzz more positive, but uneven p orbitals, which aren't counted, often outweigh it.", "At Zr1, Zr2 and Zr3, a coarser mesh of k-points may change the gradient by up to a quarter, or by 0.04 × 10²¹ V/m² where it is small."]}, "run_times": {"this_property": ["r²SCAN single point with electric field gradients, 2 runs (6 atoms): 14 s (1,617 k-points) and 23 s (3,240 k-points) on 16 vCPUs (AMD EPYC).", "r²SCAN single point (6 atoms, 800 k-points): 34 s on 4 vCPUs (AMD EPYC).", "Together these used 12 vCPU-minutes."]}}